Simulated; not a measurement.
{"formula": "B6O", "space_group": "R-3m", "property": "relaxed structure and ground state", "method": {"name": "BLYP", "program": "dft", "in_general": "The crystal is relaxed with density functional theory in a plane-wave PAW code, using BLYP, a GGA functional, with spin. DFT starts from a learned potential's guess (PET-MAD or PET-OMat) where that lies near the starting structure, and from the starting structure too where the guess goes far. A few collinear magnetic orders are tried wherever a moment survives, and the relaxation keeps the starting symmetry unless such an order lowers it. All this is at 0 K, for perfectly ordered crystals, without zero-point energy, spin–orbit coupling, a Hubbard U or long-range dispersion forces."}, "structure": {"cell": {"a": 5.415, "c": 12.386}, "sites": [["B", "18h", 0.1102, 0.8898, 0.3872], ["B", "18h", 0.1589, 0.8411, 0.1406], ["O", "6c", 0, 0, 0.1232]], "relaxed_in": "BLYP", "starting_structure": "a measured one from the Crystallography Open Database", "before_relaxation": {"space_group": "R-3m", "cell": {"a": 5.374, "c": 12.331}, "sites": [["B", "18h", 0.1123, 0.8877, 0.3877], ["B", "18h", 0.152, 0.848, 0.138], ["O", "6c", 0, 0, 0.125]]}}, "values": {"volume_Å3_per_atom": 7.49, "density_g_per_cm3": 2.56, "formation_energy_eV_per_atom": -0.741, "band_gap_eV": 2.13, "least_direct_gap_eV": 2.13, "magnetic_order": "none"}, "measured": ["Measured at an unlisted temperature: a = 5.374 Å and c = 12.331 Å (AIP Conference Proceedings 231, 201, 1991; COD 1540089). The relaxed volume is 2.0% larger. In the measured cell, the relaxed fractional coordinates put every atom within 0.08 Å of its measured place."], "notes_on_the_results": {"notes": ["Relaxed B₆O: space group R-3m, 14 atoms in the primitive cell, 7.49 Å³ per atom, 2.56 g/cm³", "Neighbours: B1 has 6 B (1 at 1.70, 4 at 1.79 and 1 at 1.82 Å). B2 has 1 O at 1.51 Å and 5 B (2 at 1.76, 2 at 1.79 and 1 at 1.82 Å). O has 3 B at 1.51 Å.", "Formation energy: −0.741 eV per atom, from α-rhombohedral B (space group R-3m) and O₂ molecules.", "Magnetism: no moments survive from a start with parallel spins.", "Band gap (BLYP): 2.13 eV, direct, at the zone-boundary point k = (0, 0, 1.5). Here k is in the reciprocal axes of the conventional cell."]}, "run_times": {"this_calculation": ["BLYP single point, 2 runs (14 atoms): 7 s (7×7×7 k-mesh) and 9 s (108 k-points, spin-polarised) on 4 vCPUs (AMD EPYC).", "BLYP relaxation (14 atoms, 108 k-points, 7 steps): 9 s on 4 vCPUs (AMD EPYC).", "BLYP single point with band energies, 2 runs (14 atoms, 108 k-points): 5 s (bands at 3 k-points) and 7 s (bands at 66 k-points) on 4 vCPUs (AMD EPYC).", "Together these used 2.5 vCPU-minutes."]}}